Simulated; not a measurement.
{"formula": "Pd3As2S8", "space_group": "P-3m1", "property": "refractive index and optical absorption", "method": {"name": "r²SCAN+rVV10 by independent particles, moved to HSE06's gap, without excitons, local fields, phonons or spin–orbit coupling", "program": "dft", "known_error": "In our tests on 54 crystals with direct gaps over 1.2 eV, it missed the refractive index measured below the gap by 3% on average, while Abbe numbers were about a quarter too high, and absorption near the edge was often only half the measured."}, "notes": ["Local fields would lower the index and the absorption most for light polarised perpendicular to its layers. In our tests on four layered semiconductors, that index less the one within the layers was 0.2 to 0.6 too high, so a large birefringence may be half the real one, and a small one many times too small or of the wrong sign.", "The onsets share the error of HSE06's gap. In our tests on nine compounds of Pd, Pt or Ir without moments, none an oxide, fluoride or chloride, HSE06 missed the measured gap by 0.3 eV on average, either way.", "Coordinates of k are in the reciprocal axes of the conventional cell.", "The remaining notes are on the crystal's structure and ground state.", "The gap in r²SCAN+rVV10 is typically 20 to 30% too narrow, by our tests."], "caution": "Some of these results are doubtful; see the notes after them.", "structure": {"cell": {"a": 6.901, "c": 7.436}, "sites": [["Pd", "3e", 0.5, 0, 0], ["As", "2d", "1/3", "2/3", 0.3429], ["S", "2d", "1/3", "2/3", 0.6177], ["S", "6i", 0.1751, 0.8249, 0.1769]], "relaxed_in": "r²SCAN+rVV10", "starting_structure": "a calculated one from the Open Quantum Materials Database"}, "values": {"refractive_index_at_long_wavelengths": 2.7, "electronic_permittivity": 7.29, "refractive_index_at_589_nm": 3.05, "refractive_index_at_589_nm_by_polarisation": {"across c": 2.97, "along c": 3.19}, "birefringence_at_long_wavelengths": 0.25, "birefringence_at_589_nm": 0.223, "abbe_number": null, "onset_of_direct_absorption_at_1_per_μm_eV": 2.24, "onset_above_band_gap_eV": 0.16, "onset_of_direct_absorption_at_10_per_μm_eV": 2.88, "direct_absorption_at_589_nm_per_μm": 0, "efficiency_of_an_ideal_solar_cell_0.5_μm_thick_by_direct_absorption_percent": 15.6}, "ground_state": {"method": "r²SCAN+rVV10", "program": "dft", "energy_above_hull_meV_per_atom": 91, "magnetic_order": "none"}, "notes_on_the_results": {"notes": ["Every transition is moved up by 0.79 eV, which makes the least direct gap 2.14 eV, as in HSE06. The band gap in HSE06 is 2.08 eV, and without phonons nothing is absorbed between the two.", "The transition across r²SCAN+rVV10's least direct gap, at a point near k = (0, 0, 0.4), is weak: its Kane energy 2|p|²/m is 0.13 eV, as a mean over polarisations (0.20 across c and 0.00 along c). That is summed over the 2 transitions within about 0.03 eV of the lowest. The first transition at that point whose mean Kane energy is 1 eV or more lies 1.36 eV higher.", "Some polarisation reaches 1 per μm at 2.20 eV, and at 2.62 eV all of them do, a spread of 0.42 eV. By axis, it is first reached at 2.20 eV across c and 2.62 eV along c.", "Up to 9 eV, the mean ε₂, smoothed by 0.1 eV, has peaks of 11 at 3.4 eV, 7.9 at 5.7 eV and 6.0 at 7.9 eV.", "The mean index rises by 0.3517 from 656 to 486 nm, for an Abbe number of 5.8, which doesn't count, since the crystal absorbs at or near those wavelengths.", "Sunlight (AM1.5G) offers 12.8 mA/cm² above the band gap of 2.08 eV, of which a film 500 nm thick on a mirror, with no reflection at its front, absorbs 9.5 by direct transitions. With only the radiative loss of a perfect absorber with that gap, a film's efficiency would be 15.6%.", "Spin–orbit coupling, which is left out, narrows the band gap by 0.08 eV, and may move the onsets by as much. The absorption at 589 nm could then be much stronger."]}, "run_times": {"this_property": ["HSE06 single point with band energies (13 atoms, 4×4×4 k-mesh, bands at 4 k-points): 37 s on 16 vCPUs (AMD EPYC).", "r²SCAN+rVV10 single point with independent-particle optics (13 atoms, 4×4×4 k-mesh, 138 bands, k·p interpolation between the k-points): 66 s on 4 vCPUs (AMD EPYC).", "r²SCAN+rVV10 single point with independent-particle optics (13 atoms, 4×4×4 k-mesh, 1 k-point for the optics, 35 empty bands): 29 s on 4 vCPUs (AMD EPYC).", "Together these used 16 vCPU-minutes."]}}